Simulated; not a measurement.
{"formula": "TlSr2IO6", "space_group": "R3", "property": "relaxed structure and formation energy", "method": {"name": "r²SCAN", "program": "our DFT code", "known_error": "On oxides and halides in our tests, it missed measured formation enthalpies by 0.07 eV per atom and volumes by 1% on average. Its competing phases and elements may have used any of our builds. Put on one zero, their energies agreed within 0.13 meV per atom in nine of ten, but about one magnetic run in fifty ended in another state."}, "notes": ["A learned potential took the relaxation's first steps, and DFT finished it. No distortion of lower symmetry was looked for, except any that an order of spins or orbitals brings, so the crystal may be unstable against one.", "The values with spin–orbit coupling rest on a further run, with no atom moved. All the others leave it out. In our tests on six compounds, our DFT code and VASP differed by 0.01 eV per atom on average in the coupling's effect on the formation energy.", "The hull is built from a list of measured and predicted phases of these elements, in the same method. Most of those were relaxed by a learned potential and then loosely by DFT, which in a few left the potential's cell as it was.", "Without spin–orbit coupling, which lowers free atoms of Tl, Pb, Bi and Po, the cohesive energy is too high.", "A label such as Sr1 counts that element's sites, in the structure's order.", "Our list of phases has no other structure of this formula, so none was compared.", "The gap in r²SCAN is typically 20 to 30% too narrow, by our tests."], "values": {"formation_energy_eV_per_atom": -1.671, "energy_above_hull_meV_per_atom": 96, "cohesive_energy_eV_per_atom": 4.07, "band_gap_eV": 2.91, "gap_is_direct": false, "least_direct_gap_eV": 3.04, "density_g_per_cm3": 5.85, "volume_Å3_per_atom": 17.11, "magnetic_order": "none", "formation_energy_with_spin_orbit_eV_per_atom": -1.647, "band_gap_with_spin_orbit_eV": 2.86, "least_direct_gap_with_spin_orbit_eV": 2.99, "dimensions_of_bonding": 3, "is_polar": true, "nearest_neighbours_Å": {"I–O": 1.88, "Sr–O": 2.45, "Tl–O": 2.53}, "neighbours": {"Tl": "3 O at 2.53 Å [TlO₃ trigonal pyramid]", "Sr1": "6 O (3 at 2.45 and 3 at 2.60 Å)", "Sr2": "6 O (3 at 2.52 and 3 at 2.63 Å)", "I": "6 O (3 at 1.88 and 3 at 1.91 Å) [IO₆ octahedron, angles 86 to 94°]", "O1": "1 I at 1.88 Å and 2 Sr at 2.52 and 2.60 Å", "O2": "1 I at 1.91 Å, 2 Sr at 2.45 and 2.63 Å and 1 Tl at 2.53 Å"}, "shortest_distances_of_other_pairs_Å": {"Tl–Sr": 3.53}, "lowest_mixture_of_other_formulas": [{"formula": "Sr5I2O12", "space_group": "Pnma", "share_of_atoms": 0.76, "formation_energy_eV_per_atom": -2.079, "structure_is_by_analogy": true}, {"formula": "Tl2O3", "space_group": "Ia-3", "share_of_atoms": 0.2, "formation_energy_eV_per_atom": -0.783, "structure_is_from": "the Materials Project"}, {"formula": "TlI", "space_group": "Cmcm", "share_of_atoms": 0.04, "formation_energy_eV_per_atom": -0.754, "structure_is_from": "the Materials Project"}], "energy_above_that_mixture_meV_per_atom": 96}, "structure": {"cell": {"a": 6.052, "c": 16.185}, "sites": [["Tl", "3a", 0, 0, 0], ["Sr", "3a", 0, 0, 0.2184], ["Sr", "3a", 0, 0, 0.7397], ["I", "3a", 0, 0, 0.5336], ["O", "9b", 0.0746, 0.4026, 0.1377], ["O", "9b", 0.0874, 0.6731, 0.2732]], "relaxed_in": "r²SCAN", "before_relaxation": {"source": "a calculated one from the Alexandria database", "space_group": "R3", "cell": {"a": 6.11, "c": 16.437}, "sites": [["Tl", "3a", 0, 0, 0], ["Sr", "3a", 0, 0, 0.2191], ["Sr", "3a", 0, 0, 0.7405], ["I", "3a", 0, 0, 0.5355], ["O", "9b", 0.0725, 0.4019, 0.1398], ["O", "9b", 0.0886, 0.6765, 0.2753]]}}, "notes_on_the_results": {"notes": ["Through its 3 O, Tl shares corners with 6 Sr and 3 I. Through its 6 O, Sr1 shares edges with 3 I, and corners with 3 Tl and 6 Sr (Sr–O–Sr 111 to 131°). Through its 6 O, Sr2 shares a face with 1 I, and corners with 3 Tl, 6 Sr (Sr–O–Sr 111 to 131°) and 3 I. Through its 6 O, I shares a face with 1 Sr, edges with 3 Sr, and corners with 3 Tl and 3 Sr.", "The formation energy is relative to hcp Tl, fcc Sr (ferromagnetic in r²SCAN, unlike the real metal; the moments lower that metal by about 8 meV per Sr atom), solid I₂ and O₂ molecules.", "The relaxed crystal is itself among the listed phases, one from Alexandria.", "No moments survive from a start with parallel spins.", "The band gap is indirect, from the zone-boundary point k = (0, 0.5, 1) to the zone-boundary point k = (0.5, 0, 0.5). The least direct gap lies at the zone-boundary point k = (0, 0, 1.5). Here k is in the reciprocal axes of the conventional cell."]}, "run_times": {"relaxation_and_ground_state": ["The learned potential PET-MAD, first guess at the structure, which DFT may not use (10 atoms): 11 s on 4 vCPUs (AMD EPYC).", "Our DFT code, r²SCAN single point, 3 runs (10 atoms): from 8 s (50 k-points) to 20 s (6×6×6 k-mesh) on 4 vCPUs (Intel Xeon), summing to 45 s.", "Our DFT code, r²SCAN relaxation (10 atoms, 4×4×4 k-mesh, 7 steps): 17 s on 4 vCPUs (Intel Xeon).", "Our DFT code, r²SCAN single point with band energies, 2 runs (10 atoms, 4×4×4 k-mesh): 34 s (bands at 80 k-points) and 39 s (bands at 55 k-points) on 4 vCPUs (Intel Xeon).", "Our DFT code, r²SCAN+SOC single point with band energies (10 atoms, 50 k-points, bands at 10 k-points): 11 s on 16 vCPUs (Intel Xeon).", "Together these used 13 vCPU-minutes."]}}